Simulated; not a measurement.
{"material": "PdGa₅ on AlAs(110)", "family": "metallic compounds on III–V and II–VI semiconductors", "design": {"semiconductor": "AlAs", "face": "(110)", "contact": "PdGa5"}, "name": "PdGa₅ on AlAs(110)", "semiconductor": "AlAs", "semiconductor_face": "(110)", "contact": "PdGa5", "contact_structure": "relaxed from COD 1522867", "contact_space_group": "I4/mcm", "spin": "none, so any magnetic order is left out", "terminating_element": null, "segregated_element": null, "method": "Periodic cells of alternating semiconductor and contact, each with two interfaces and its own orientation of the contact, which takes the strain. The learned potential PET-MAD chose each cell's endings and arrangement. Our DFT code then relaxed all but the semiconductor's middle in r²SCAN (PAW, 480 eV). A barrier joins r²SCAN's Fermi level to the bulk's HSE06 band edges through the electrostatic potential in that middle, with spin–orbit coupling in the valence edge. It and the interface energy are means of the cell's two interfaces. The interface energy is against the bulk semiconductor and the strained contact, whose strain energy is the learned potential's, at the chemical potentials given, which are in the middle of any range that is left free, and against the pure element for any added atoms. That with no reservoir has each cell at the potentials that favour it least, of those that the two crystals allow. A relaxation has settled once its forces are under 0.12 eV/Å and the next step promises under 0.03 eV, or once they are under 0.35 eV/Å and two steps have gained under 0.03 eV.", "check_against_measurements": {"summary": "This method failed its comparison with measurements on such contacts. Against 47 published barriers of cleanly laid contacts on III–V crystals, nearly all pure metals and two on an antimony-covered face, it was 0.30 eV off (root mean square), and 0.19 eV too low on average. The difference between two contacts on one crystal was 0.22 eV off, which is worse than the 0.17 eV of predicting none, though the difference between two semiconductors under one metal did beat that. These compounds, the ordered alloys and interface energies are unchecked. So these values are this method's, and aren't known to be a real contact's.", "properties": {}}, "notes": ["arsenic's chemical potential is against its layers as r²SCAN relaxed them, which lie much further apart than in grey arsenic", "every interface is clean and at 0 K; the search lets the outer 3 to 4 Å of each crystal mix, which for a reactive metal can take up most or all of the contact, as that may be only 11 Å thick", "the search is short and can miss the lowest arrangement, and the barriers have no image lowering or band bending", "the k-mesh is shifted to leave out the zone's centre, so states at a band's very edge aren't sampled; a negative barrier means that the Fermi level lies in the band, and its size is rough", "VASP supplied the band edges' small steps from the k-mesh to the true extrema, and the spin–orbit shift"], "electron_barrier_eV": 1.01, "hole_barrier_eV": 0.98, "hse06_band_gap_eV": 1.99, "interface_energy_J_per_m2": 0.7, "interface_energy_with_no_reservoir_J_per_m2": 0.92, "values_are": "means over the cells", "cells_without_a_result": 0, "barrier_standard_error_eV": 0.1, "barrier_standard_error_is": "from the 0.14 eV by which such a contact's cells usually scatter", "chemical_potentials_against_the_elements_eV": {"Al": -0.63, "As": -0.63, "Pd": -0.66, "Ga": -0.13}, "cells": [{"contact_face": "(101)", "contact_strains_percent": [3.4, -3.5], "area_angstrom2": 113.9, "formula": "Al70As71Ga65Pd17", "electron_barrier_eV": 0.92, "hole_barrier_eV": 1.07, "interface_energy_J_per_m2": 0.7, "k_mesh": [4, 2, 1], "largest_force_eV_per_angstrom": 0.034, "relaxation_settled": true, "thickest_mixed_layer_angstrom": 0.2, "contact_atoms": 82, "contact_atoms_over_3.6_angstrom_from_the_semiconductors": 52, "structure_from_the_learned_potential": {"lattice_angstrom": [[4.014, 5.676, 0.0], [-12.041, 11.353, 0.0], [-3.732, -1.028, 40.952]], "species": ["Ga", "Pd", "Ga", "Ga", "Pd", "Ga", "Pd", "Ga", "Ga", "Ga", "Ga", "Ga", "Ga", "Ga", "Ga", "Ga", "Ga", "Ga", "Ga", "Pd", "Pd", "Pd", "Ga", "Ga", "Ga", "Ga", "Pd", "As", "Al", "Al", "As", "Al", "Al", "Al", "As", "As", "As", "As", "As", "As", "As", "Al", "As", "Al", "Al", "Al", "Al", "Al", "Al", "Al", "Al", "Al", "As", "As", "As", "As", "As", "Al", "As", "Al", "As", "Al", "As", "Al", "As", "Al", "As", "Al", "As", "Al", "As", "Al", "As", "Al", "As", "Al", "As", "Al", "As", "Al", "As", "Al", "As", "Al", "As", "Al", "As", "Al", "As", "Al", "As", "Al", "As", "Al", "As", "Al", "As", "Al", "As", "Al", "As", "Al", "As", "Al", "As", "Al", "As", "Al", "As", "Al", "As", "Al", "As", "Al", "As", "Al", "As", "Al", "As", "Al", "As", "Al", "As", "Al", "As", "Al", "As", "As", "As", "As", "As", "As", "Al", "Al", "Al", "Al", "Al", "Al", "Al", "Al", "Al", "Al", "As", "As", "As", "As", "As", "As", "As", "Al", "Al", "As", "As", "Al", "Al", "As", "Al", "Al", "As", "Al", "As", "Al", "Al", "As", "As", "Al", "As", "As", "Ga", "Ga", "Ga", "Ga", "Ga", "Ga", "Pd", "Pd", "Pd", "Pd", "Ga", "Ga", "Ga", "Ga", "Ga", "Ga", "Ga", "Ga", "Ga", "Pd", "Ga", "Ga", "Pd", "Ga", "Pd", "Ga", "Ga", "Ga", "Ga", "Ga", "Ga", "Ga", "Ga", "Ga", "Ga", "Ga", "Ga", "Ga", "Ga", "Ga", "Pd", "Pd", "Pd", "Ga", "Ga", "Ga", "Ga", "Ga", "Ga", "Ga", "Ga", "Ga", "Ga", "Ga", "Ga"], "cartesian_positions_angstrom": [[-6.231, 9.05, -17.167], [-6.641, 6.536, -16.934], [0.4, 9.234, -16.569], [-8.841, 14.954, -16.546], [-9.081, 12.266, -16.6], [-4.791, 13.584, -16.795], [0.043, 6.613, -16.326], [-2.378, 7.886, -16.499], [0.444, 2.194, -16.434], [-4.538, 10.204, -15.69], [-1.567, 4.579, -15.195], [-10.492, 10.319, -15.253], [-7.106, 13.245, -15.372], [-1.755, 10.316, -15.289], [1.29, 4.64, -15.003], [-7.673, 10.407, -15.178], [1.476, 7.299, -14.326], [-5.845, 7.286, -14.592], [-10.016, 12.718, -14.215], [-3.42, 8.369, -14.22], [-5.043, 14.105, -14.273], [-0.234, 2.705, -14.035], [-3.677, 5.706, -14.021], [-1.231, 6.948, -14.038], [3.607, 5.687, -13.929], [-4.077, 11.76, -13.721], [-6.629, 11.911, -13.357], [-7.947, 9.95, -12.262], [-5.942, 8.493, -12.197], [1.851, 2.825, -12.041], [0.022, 4.49, -12.131], [-1.918, 2.943, -11.996], [-1.888, 8.551, -12.057], [-6.167, 14.161, -12.096], [-3.943, 9.965, -11.966], [-3.931, 4.324, -11.978], [-8.161, 15.575, -11.962], [-10.068, 12.712, -10.071], [-5.989, 7.124, -10.105], [-6.022, 12.758, -10.066], [2.017, 7.107, -10.052], [-8.045, 11.309, -10.124], [-1.982, 7.133, -10.036], [-3.973, 11.383, -9.968], [0.002, 5.701, -9.988], [-3.983, 5.722, -9.994], [-8.067, 16.998, -9.985], [-10.036, 14.151, -8.045], [-6.023, 8.516, -8.047], [-6.021, 14.188, -8.023], [-2.004, 2.842, -8.023], [-1.989, 8.532, -8.01], [-8.029, 9.935, -8.069], [0.014, 4.24, -8.026], [-8.04, 15.578, -8.007], [-4.009, 9.93, -8.011], [-4.0, 4.271, -8.022], [-8.028, 11.353, -6.021], [-6.021, 12.772, -6.021], [-4.014, 5.676, -6.021], [-2.007, 7.095, -6.021], [-4.014, 11.353, -6.021], [-6.021, 7.095, -6.021], [0.0, 0.0, -6.021], [-10.034, 12.772, -6.021], [0.0, 5.676, -6.021], [2.007, 7.095, -6.021], [-6.021, 14.191, -4.014], [-8.028, 9.934, -4.014], [-2.007, 8.514, -4.014], [-4.014, 4.257, -4.014], [-6.021, 8.514, -4.014], [-4.014, 9.934, -4.014], [2.007, 2.838, -4.014], [-8.028, 15.61, -4.014], [-2.007, 2.838, -4.014], [0.0, 4.257, -4.014], [-8.028, 11.353, -2.007], [-6.021, 12.772, -2.007], [-4.014, 5.676, -2.007], [-2.007, 7.095, -2.007], [-4.014, 11.353, -2.007], [-6.021, 7.095, -2.007], [0.0, 0.0, -2.007], [-10.034, 12.772, -2.007], [0.0, 5.676, -2.007], [2.007, 7.095, -2.007], [-6.021, 14.191, 0.0], [-8.028, 9.934, 0.0], [-2.007, 8.514, 0.0], [-4.014, 4.257, 0.0], [-6.021, 8.514, 0.0], [-4.014, 9.934, 0.0], [2.007, 2.838, 0.0], [-8.028, 15.61, 0.0], [-2.007, 2.838, 0.0], [0.0, 4.257, 0.0], [-8.028, 11.353, 2.007], [-6.021, 12.772, 2.007], [-4.014, 5.676, 2.007], [-2.007, 7.095, 2.007], [-4.014, 11.353, 2.007], [-6.021, 7.095, 2.007], [0.0, 0.0, 2.007], [-10.034, 12.772, 2.007], [0.0, 5.676, 2.007], [2.007, 7.095, 2.007], [-6.021, 14.191, 4.014], [-8.028, 9.934, 4.014], [-2.007, 8.514, 4.014], [-4.014, 4.257, 4.014], [-6.021, 8.514, 4.014], [-4.014, 9.934, 4.014], [2.007, 2.838, 4.014], [-8.028, 15.61, 4.014], [-2.007, 2.838, 4.014], [0.0, 4.257, 4.014], [-8.028, 11.353, 6.021], [-6.021, 12.772, 6.021], [-4.014, 5.676, 6.021], [-2.007, 7.095, 6.021], [-4.014, 11.353, 6.021], [-6.021, 7.095, 6.021], [0.0, 0.0, 6.021], [-10.034, 12.772, 6.021], [0.0, 5.676, 6.021], [2.007, 7.095, 6.021], [0.012, 4.243, 8.004], [-4.033, 9.921, 8.016], [-4.01, 4.277, 8.052], [-8.028, 15.608, 8.038], [-8.033, 9.931, 8.048], [-2.005, 8.534, 8.004], [-2.009, 2.852, 8.008], [-10.025, 14.178, 8.033], [-6.036, 8.498, 8.039], [-6.026, 14.182, 8.043], [0.014, 5.69, 9.972], [-4.051, 11.323, 10.025], [-8.031, 17.034, 10.04], [-4.006, 5.706, 10.068], [-8.027, 11.33, 10.073], [-1.983, 7.108, 9.996], [2.01, 7.113, 10.015], [-6.056, 7.06, 10.052], [-10.028, 12.759, 10.06], [-6.035, 12.773, 10.082], [0.019, 4.267, 11.969], [-4.061, 9.826, 11.974], [-2.021, 2.914, 11.971], [-1.964, 8.566, 11.962], [-4.006, 4.362, 12.142], [-8.04, 15.625, 12.076], [-10.032, 14.194, 12.053], [-6.071, 8.41, 12.101], [-8.023, 9.906, 12.113], [-6.03, 14.195, 12.101], [0.014, 5.774, 13.887], [-1.974, 7.198, 13.963], [-4.052, 11.114, 14.034], [2.009, 7.188, 14.004], [-8.031, 17.054, 14.101], [-7.958, 11.38, 14.076], [-10.004, 12.764, 14.078], [-6.126, 6.988, 14.144], [-3.966, 5.705, 14.304], [-5.909, 12.758, 14.14], [0.066, 4.223, 15.804], [-2.25, 3.185, 15.836], [-1.381, 8.556, 15.987], [-7.602, 15.137, 15.801], [-4.372, 9.437, 16.001], [-7.094, 8.298, 16.139], [-10.048, 14.048, 16.241], [-6.712, 10.838, 16.285], [2.518, 5.416, 16.467], [-3.902, 4.843, 16.613], [-5.663, 13.643, 16.533], [-9.166, 10.418, 16.507], [-2.141, 6.557, 17.494], [-4.691, 7.254, 17.327], [-7.842, 12.852, 17.425], [-11.334, 11.732, 17.386], [-2.264, 10.587, 17.595], [-4.661, 11.578, 17.607], [1.822, 7.497, 17.978], [0.224, 5.209, 18.006], [-6.892, 7.209, 18.871], [2.722, 4.45, 18.818], [-6.57, 9.898, 18.689], [-9.911, 13.155, 18.812], [-3.942, 4.119, 19.038], [-0.43, 7.14, 19.433], [-2.507, 8.601, 19.305], [-0.144, 2.932, 19.254], [-5.115, 14.303, 18.92], [-11.275, 11.186, 20.093], [-2.026, 5.374, 20.475], [-4.494, 11.065, 20.242], [-7.995, 13.911, 20.198], [1.508, 8.173, 20.615], [-4.962, 8.187, 20.086], [-8.526, 11.096, 19.956], [0.983, 5.3, 20.649], [-1.716, 11.061, 20.517], [1.615, 2.284, 21.426], [-1.108, 7.863, 21.79], [-7.69, 7.818, 21.332], [-6.02, 14.878, 21.298], [-0.616, 3.573, 21.879], [-3.391, 9.228, 21.769], [-6.452, 12.128, 21.492], [3.081, 6.536, 21.932], [-3.818, 6.549, 22.085], [-8.274, 14.754, 22.814], [-2.942, 3.396, 23.196], [-5.7, 8.93, 22.862], [1.217, 4.482, 23.275], [-1.494, 10.136, 23.19], [-8.154, 10.158, 22.638], [-10.608, 11.344, 22.831], [-1.412, 5.728, 23.309], [-4.023, 11.431, 23.05]]}, "structure_relaxed_in_r2scan": {"lattice_angstrom": [[4.014, 5.676, 0.0], [-12.041, 11.353, 0.0], [-3.738, -1.22, 41.011]], "species": ["Ga", "Pd", "Ga", "Ga", "Pd", "Ga", "Pd", "Ga", "Ga", "Ga", "Ga", "Ga", "Ga", "Ga", "Ga", "Ga", "Ga", "Ga", "Ga", "Pd", "Pd", "Pd", "Ga", "Ga", "Ga", "Ga", "Pd", "As", "Al", "Al", "As", "Al", "Al", "Al", "As", "As", "As", "As", "As", "As", "As", "Al", "As", "Al", "Al", "Al", "Al", "Al", "Al", "Al", "Al", "Al", "As", "As", "As", "As", "As", "Al", "As", "Al", "As", "Al", "As", "Al", "As", "Al", "As", "Al", "As", "Al", "As", "Al", "As", "Al", "As", "Al", "As", "Al", "As", "Al", "As", "Al", "As", "Al", "As", "Al", "As", "Al", "As", "Al", "As", "Al", "As", "Al", "As", "Al", "As", "Al", "As", "Al", "As", "Al", "As", "Al", "As", "Al", "As", "Al", "As", "Al", "As", "Al", "As", "Al", "As", "Al", "As", "Al", "As", "Al", "As", "Al", "As", "Al", "As", "Al", "As", "As", "As", "As", "As", "As", "Al", "Al", "Al", "Al", "Al", "Al", "Al", "Al", "Al", "Al", "As", "As", "As", "As", "As", "As", "As", "Al", "Al", "As", "As", "Al", "Al", "As", "Al", "Al", "As", "Al", "As", "Al", "Al", "As", "As", "Al", "As", "As", "Ga", "Ga", "Ga", "Ga", "Ga", "Ga", "Pd", "Pd", "Pd", "Pd", "Ga", "Ga", "Ga", "Ga", "Ga", "Ga", "Ga", "Ga", "Ga", "Pd", "Ga", "Ga", "Pd", "Ga", "Pd", "Ga", "Ga", "Ga", "Ga", "Ga", "Ga", "Ga", "Ga", "Ga", "Ga", "Ga", "Ga", "Ga", "Ga", "Ga", "Pd", "Pd", "Pd", "Ga", "Ga", "Ga", "Ga", "Ga", "Ga", "Ga", "Ga", "Ga", "Ga", "Ga", "Ga"], "cartesian_positions_angstrom": [[-6.229, 9.122, -17.366], [-6.57, 6.66, -17.131], [0.342, 9.319, -16.331], [-8.75, 15.036, -16.631], [-9.04, 12.344, -16.618], [-4.758, 13.668, -16.821], [0.066, 6.672, -16.307], [-2.336, 7.978, -16.486], [0.438, 2.288, -16.446], [-5.073, 10.118, -15.333], [-1.517, 4.579, -15.167], [-10.502, 10.331, -15.311], [-7.167, 13.299, -15.256], [-2.007, 10.444, -15.346], [1.398, 4.64, -15.077], [-7.752, 10.411, -15.252], [1.512, 7.347, -14.327], [-5.866, 7.358, -14.669], [-10.03, 12.655, -14.185], [-3.458, 8.422, -14.232], [-5.003, 14.113, -14.314], [-0.178, 2.734, -14.004], [-3.74, 5.71, -14.11], [-1.247, 6.818, -13.933], [3.593, 5.662, -13.913], [-3.828, 11.77, -13.594], [-6.363, 11.746, -13.543], [-7.947, 10.001, -12.317], [-5.981, 8.53, -12.171], [1.851, 2.82, -12.048], [0.009, 4.516, -12.105], [-1.925, 2.968, -11.988], [-1.89, 8.527, -12.076], [-6.187, 13.996, -12.156], [-3.944, 9.914, -11.892], [-3.956, 4.339, -12.036], [-8.133, 15.52, -11.964], [-10.074, 12.71, -10.071], [-6.006, 7.125, -10.101], [-6.043, 12.739, -10.039], [2.022, 7.115, -10.048], [-8.062, 11.284, -10.143], [-1.984, 7.128, -10.037], [-3.992, 11.384, -9.938], [0.008, 5.709, -9.971], [-3.995, 5.716, -10.021], [-8.068, 16.982, -10.002], [-10.037, 14.146, -8.054], [-6.033, 8.514, -8.052], [-6.032, 14.18, -8.032], [-2.001, 2.844, -8.029], [-1.991, 8.527, -8.022], [-8.042, 9.933, -8.065], [0.017, 4.243, -8.016], [-8.045, 15.581, -8.002], [-4.012, 9.922, -7.992], [-4.002, 4.274, -8.028], [-8.028, 11.353, -6.021], [-6.021, 12.772, -6.021], [-4.014, 5.676, -6.021], [-2.007, 7.095, -6.021], [-4.014, 11.353, -6.021], [-6.021, 7.095, -6.021], [0.0, 0.0, -6.021], [-10.034, 12.772, -6.021], [0.0, 5.676, -6.021], [2.007, 7.095, -6.021], [-6.021, 14.191, -4.014], [-8.028, 9.934, -4.014], [-2.007, 8.514, -4.014], [-4.014, 4.257, -4.014], [-6.021, 8.514, -4.014], [-4.014, 9.934, -4.014], [2.007, 2.838, -4.014], [-8.028, 15.61, -4.014], [-2.007, 2.838, -4.014], [0.0, 4.257, -4.014], [-8.028, 11.353, -2.007], [-6.021, 12.772, -2.007], [-4.014, 5.676, -2.007], [-2.007, 7.095, -2.007], [-4.014, 11.353, -2.007], [-6.021, 7.095, -2.007], [0.0, 0.0, -2.007], [-10.034, 12.772, -2.007], [0.0, 5.676, -2.007], [2.007, 7.095, -2.007], [-6.021, 14.191, 0.0], [-8.028, 9.934, 0.0], [-2.007, 8.514, 0.0], [-4.014, 4.257, 0.0], [-6.021, 8.514, 0.0], [-4.014, 9.934, 0.0], [2.007, 2.838, 0.0], [-8.028, 15.61, 0.0], [-2.007, 2.838, 0.0], [0.0, 4.257, 0.0], [-8.028, 11.353, 2.007], [-6.021, 12.772, 2.007], [-4.014, 5.676, 2.007], [-2.007, 7.095, 2.007], [-4.014, 11.353, 2.007], [-6.021, 7.095, 2.007], [0.0, 0.0, 2.007], [-10.034, 12.772, 2.007], [0.0, 5.676, 2.007], [2.007, 7.095, 2.007], [-6.021, 14.191, 4.014], [-8.028, 9.934, 4.014], [-2.007, 8.514, 4.014], [-4.014, 4.257, 4.014], [-6.021, 8.514, 4.014], [-4.014, 9.934, 4.014], [2.007, 2.838, 4.014], [-8.028, 15.61, 4.014], [-2.007, 2.838, 4.014], [0.0, 4.257, 4.014], [-8.028, 11.353, 6.021], [-6.021, 12.772, 6.021], [-4.014, 5.676, 6.021], [-2.007, 7.095, 6.021], [-4.014, 11.353, 6.021], [-6.021, 7.095, 6.021], [0.0, 0.0, 6.021], [-10.034, 12.772, 6.021], [0.0, 5.676, 6.021], [2.007, 7.095, 6.021], [0.02, 4.246, 7.998], [-4.02, 9.925, 8.009], [-4.006, 4.279, 8.046], [-8.014, 15.614, 8.028], [-8.02, 9.946, 8.052], [-1.998, 8.529, 8.014], [-2.002, 2.856, 8.005], [-10.014, 14.184, 8.033], [-6.027, 8.505, 8.038], [-6.011, 14.189, 8.042], [0.032, 5.692, 9.966], [-4.028, 11.334, 10.013], [-8.009, 17.044, 10.027], [-4.001, 5.7, 10.069], [-8.005, 11.358, 10.08], [-1.974, 7.102, 10.004], [2.028, 7.118, 9.997], [-6.037, 7.075, 10.045], [-10.011, 12.781, 10.059], [-6.006, 12.792, 10.074], [0.032, 4.288, 11.96], [-4.028, 9.836, 11.944], [-1.998, 2.906, 11.965], [-1.95, 8.536, 11.988], [-3.99, 4.348, 12.123], [-8.005, 15.642, 12.045], [-10.003, 14.219, 12.061], [-6.053, 8.448, 12.084], [-7.992, 9.957, 12.12], [-5.988, 14.226, 12.09], [0.072, 5.779, 13.894], [-1.955, 7.167, 14.032], [-4.012, 11.164, 13.977], [2.057, 7.185, 13.982], [-7.979, 17.058, 14.067], [-7.907, 11.401, 14.13], [-9.951, 12.774, 14.075], [-6.082, 7.008, 14.106], [-3.962, 5.68, 14.296], [-5.852, 12.802, 14.112], [0.072, 4.174, 15.73], [-2.265, 3.231, 15.761], [-1.83, 9.117, 15.534], [-7.519, 15.334, 15.897], [-4.36, 9.557, 16.013], [-7.01, 8.364, 16.061], [-10.016, 14.038, 16.237], [-6.704, 10.864, 16.27], [2.415, 5.347, 16.528], [-4.025, 4.75, 16.595], [-5.574, 13.764, 16.473], [-9.115, 10.572, 16.987], [-2.374, 6.066, 18.025], [-4.643, 7.297, 17.34], [-7.773, 12.967, 17.369], [-11.59, 11.877, 17.536], [-2.318, 10.549, 17.784], [-4.662, 11.633, 17.599], [1.669, 7.53, 17.892], [0.125, 5.244, 17.904], [-6.862, 7.288, 18.775], [2.631, 4.381, 18.896], [-6.506, 9.959, 18.751], [-9.9, 13.098, 18.82], [-4.045, 4.13, 19.128], [-0.463, 7.169, 19.421], [-2.682, 8.479, 19.274], [-0.156, 2.99, 19.18], [-5.199, 14.215, 18.945], [-11.386, 11.204, 20.159], [-2.093, 5.398, 20.675], [-4.43, 11.12, 20.206], [-7.832, 13.784, 20.073], [1.507, 8.15, 20.585], [-5.093, 8.136, 20.324], [-8.594, 11.015, 19.887], [0.902, 5.283, 20.649], [-1.663, 11.042, 20.659], [1.669, 2.277, 21.404], [-1.097, 7.805, 21.816], [-7.716, 7.875, 21.278], [-5.996, 14.961, 21.302], [-0.63, 3.507, 21.859], [-3.33, 9.238, 21.773], [-6.537, 11.875, 21.4], [2.971, 6.448, 21.979], [-3.845, 6.592, 22.259], [-8.26, 14.658, 22.775], [-2.931, 3.25, 23.241], [-5.708, 8.823, 22.895], [1.239, 4.394, 23.279], [-1.521, 9.923, 23.373], [-8.28, 9.866, 23.083], [-10.577, 11.402, 22.831], [-1.384, 5.651, 23.392], [-3.947, 11.488, 22.972]]}}, {"contact_face": "(110)", "contact_strains_percent": [5.7, -4.4], "area_angstrom2": 91.1, "formula": "Al52As52Ga72Pd18", "electron_barrier_eV": 1.1, "hole_barrier_eV": 0.89, "interface_energy_J_per_m2": 0.7, "k_mesh": [4, 2, 1], "largest_force_eV_per_angstrom": 0.056, "relaxation_settled": true, "thickest_mixed_layer_angstrom": 0.0, "contact_atoms": 90, "contact_atoms_over_3.6_angstrom_from_the_semiconductors": 68, "structure_from_the_learned_potential": {"lattice_angstrom": [[4.014, 5.676, 0.0], [-12.041, 5.676, 0.0], [4.123, 0.163, 43.591]], "species": ["Ga", "Ga", "Ga", "Ga", "Ga", "Ga", "Ga", "Ga", "Ga", "Ga", "Ga", "Ga", "Pd", "Pd", "Pd", "Pd", "Ga", "Ga", "Ga", "Ga", "Ga", "Ga", "Ga", "Ga", "Pd", "Al", "Al", "Al", "As", "Al", "As", "As", "As", "As", "As", "As", "Al", "Al", "As", "Al", "Al", "Al", "Al", "Al", "Al", "As", "As", "As", "As", "Al", "As", "Al", "As", "Al", "As", "Al", "As", "Al", "As", "Al", "As", "Al", "As", "Al", "As", "Al", "As", "Al", "As", "Al", "As", "Al", "As", "Al", "As", "Al", "As", "Al", "As", "Al", "As", "Al", "As", "Al", "As", "Al", "As", "Al", "As", "Al", "As", "Al", "As", "Al", "As", "Al", "As", "Al", "As", "Al", "As", "Al", "As", "Al", "As", "As", "As", "As", "As", "Al", "Al", "Al", "Al", "Al", "Al", "Al", "Al", "As", "As", "As", "As", "As", "As", "As", "Al", "As", "Al", "Al", "Al", "Ga", "Ga", "Ga", "Ga", "Ga", "Ga", "Pd", "Pd", "Pd", "Ga", "Ga", "Ga", "Pd", "Ga", "Ga", "Ga", "Pd", "Ga", "Ga", "Ga", "Ga", "Ga", "Ga", "Ga", "Ga", "Ga", "Ga", "Ga", "Ga", "Pd", "Pd", "Ga", "Ga", "Ga", "Ga", "Pd", "Pd", "Ga", "Ga", "Ga", "Ga", "Ga", "Ga", "Ga", "Ga", "Ga", "Ga", "Ga", "Ga", "Ga", "Ga", "Ga", "Ga", "Pd", "Pd", "Ga", "Ga", "Ga", "Ga", "Pd", "Pd", "Ga", "Ga", "Ga", "Ga"], "cartesian_positions_angstrom": [[0.263, 5.78, -17.312], [-5.745, 8.576, -17.304], [-3.12, 9.321, -17.331], [-5.12, 5.99, -17.325], [-2.562, 6.73, -17.293], [-1.206, 0.834, -17.221], [0.77, 3.198, -17.211], [-8.625, 9.626, -17.229], [-7.716, 6.715, -16.176], [-4.471, 3.073, -15.886], [-10.569, 5.83, -15.694], [-1.874, 3.916, -15.803], [-6.18, 4.9, -15.255], [-0.286, 2.007, -15.158], [-1.074, 6.303, -15.209], [-7.173, 9.041, -15.154], [-4.646, 9.666, -14.899], [-9.759, 8.399, -14.866], [-2.772, 7.938, -14.32], [-3.678, 5.398, -14.376], [-2.748, 1.515, -14.284], [0.501, 4.586, -14.257], [-5.675, 7.133, -14.052], [3.256, 5.287, -14.184], [-8.604, 6.374, -13.874], [-5.982, 8.67, -12.035], [-2.067, 2.709, -12.091], [-2.05, 8.785, -12.054], [-3.926, 4.34, -12.093], [-9.842, 8.181, -12.072], [-8.09, 4.587, -12.066], [0.079, 3.913, -11.961], [-8.09, 9.944, -12.002], [-1.968, 7.157, -10.149], [-5.999, 7.164, -10.054], [-2.051, 1.356, -10.042], [-3.981, 5.757, -10.08], [-0.018, 5.603, -10.11], [-10.045, 7.038, -9.931], [-8.005, 5.739, -9.924], [-8.056, 11.338, -9.988], [-1.96, 8.498, -8.053], [-2.036, 2.825, -8.044], [-6.0, 8.528, -8.016], [-10.065, 8.538, -8.005], [-4.003, 4.297, -8.072], [-0.042, 4.261, -8.043], [-7.982, 4.233, -8.005], [-8.032, 9.913, -8.005], [-8.028, 5.676, -6.021], [-6.021, 7.095, -6.021], [-4.014, 5.676, -6.021], [-2.007, 7.095, -6.021], [-12.041, 5.676, -6.021], [-10.034, 7.095, -6.021], [0.0, 5.676, -6.021], [-2.007, 1.419, -6.021], [-6.021, 8.514, -4.014], [-8.028, 4.257, -4.014], [-6.021, 2.838, -4.014], [-4.014, 4.257, -4.014], [-10.034, 8.514, -4.014], [-8.028, 9.934, -4.014], [-2.007, 2.838, -4.014], [0.0, 4.257, -4.014], [-8.028, 5.676, -2.007], [-6.021, 7.095, -2.007], [-4.014, 5.676, -2.007], [-2.007, 7.095, -2.007], [0.0, 0.0, -2.007], [-10.034, 7.095, -2.007], [0.0, 5.676, -2.007], [-2.007, 1.419, -2.007], [-6.021, 8.514, 0.0], [-8.028, 4.257, 0.0], [-6.021, 2.838, 0.0], [-4.014, 4.257, 0.0], [-10.034, 8.514, 0.0], [-8.028, 9.934, 0.0], [-2.007, 2.838, 0.0], [0.0, 4.257, 0.0], [-8.028, 5.676, 2.007], [-6.021, 7.095, 2.007], [-4.014, 5.676, 2.007], [-2.007, 7.095, 2.007], [-12.041, 5.676, 2.007], [-10.034, 7.095, 2.007], [0.0, 5.676, 2.007], [-2.007, 1.419, 2.007], [-6.021, 8.514, 4.014], [-8.028, 4.257, 4.014], [-6.021, 2.838, 4.014], [-4.014, 4.257, 4.014], [2.007, 2.838, 4.014], [-8.028, 9.934, 4.014], [-2.007, 2.838, 4.014], [0.0, 4.257, 4.014], [-8.028, 5.676, 6.021], [-6.021, 7.095, 6.021], [-4.014, 5.676, 6.021], [-2.007, 7.095, 6.021], [-12.041, 5.676, 6.021], [-10.034, 7.095, 6.021], [0.0, 5.676, 6.021], [-2.007, 1.419, 6.021], [-8.029, 9.909, 7.984], [-4.009, 4.24, 8.009], [-8.026, 4.247, 8.02], [-0.013, 4.254, 8.04], [-10.049, 8.516, 8.032], [-6.015, 8.497, 8.056], [-2.003, 8.509, 8.02], [-2.011, 2.815, 8.068], [-8.058, 11.393, 9.911], [-8.041, 5.715, 9.975], [-3.998, 5.681, 9.976], [-0.003, 5.643, 10.067], [-10.062, 7.091, 10.051], [-6.001, 7.09, 10.109], [-1.998, 7.09, 10.034], [-2.037, 1.425, 10.135], [-7.991, 9.813, 11.746], [-8.075, 4.291, 11.962], [-3.955, 4.24, 11.968], [-2.015, 8.591, 11.977], [-0.019, 4.217, 12.077], [-10.016, 8.451, 12.117], [-6.012, 8.404, 12.255], [-1.951, 2.667, 12.325], [-7.785, 5.943, 13.759], [-4.2, 5.926, 13.774], [3.387, 5.098, 13.82], [0.002, 5.648, 14.139], [0.68, 1.772, 14.36], [-1.878, 7.543, 14.25], [-6.004, 7.446, 14.553], [-8.949, 8.075, 14.533], [-1.856, 1.388, 14.559], [-4.024, 8.955, 14.98], [-3.584, 3.178, 14.804], [-6.887, 9.681, 15.328], [-2.353, 5.38, 15.465], [1.76, 4.306, 15.748], [-0.808, 3.41, 15.872], [-9.789, 6.161, 16.229], [-7.128, 5.337, 16.221], [-4.712, 6.204, 16.482], [-5.647, 3.187, 16.657], [-7.728, 7.748, 16.919], [1.76, 6.773, 17.166], [-0.812, 6.266, 17.331], [-3.165, 3.967, 17.503], [-4.567, 9.701, 17.737], [-7.21, 10.178, 18.039], [2.161, 4.063, 18.294], [-3.135, 7.19, 18.287], [-0.548, 3.101, 18.441], [-6.522, 5.941, 18.709], [-2.007, 5.099, 19.546], [-8.114, 8.012, 19.534], [0.551, 5.65, 19.7], [-5.487, 8.19, 19.683], [-4.589, 4.385, 19.75], [-10.431, 7.081, 18.729], [3.127, 6.384, 19.438], [-3.124, 9.344, 19.851], [-2.576, 2.558, 20.403], [-8.733, 5.633, 20.545], [-1.338, 7.506, 20.534], [-7.228, 10.402, 20.695], [2.243, 5.2, 21.766], [-3.977, 8.085, 21.945], [-0.744, 4.351, 21.77], [-6.842, 7.412, 21.909], [-3.339, 5.627, 21.789], [-9.485, 8.316, 21.762], [-6.253, 4.897, 21.941], [-0.052, 1.828, 21.689], [-2.679, 2.573, 23.062], [-8.776, 5.446, 23.229], [-1.36, 7.469, 23.145], [-7.395, 10.286, 23.312], [-3.065, 9.3, 24.131], [2.952, 6.448, 24.015], [-4.591, 4.421, 23.993], [-10.64, 7.35, 24.09], [-5.564, 8.422, 24.145], [0.506, 5.568, 23.925], [-2.036, 5.01, 24.014], [-8.104, 7.865, 24.188], [-3.612, 6.828, 24.936], [2.378, 4.077, 25.19], [-6.54, 5.993, 25.289], [-0.553, 3.162, 25.117]]}, "structure_relaxed_in_r2scan": {"lattice_angstrom": [[4.014, 5.676, 0.0], [-12.041, 5.676, 0.0], [4.161, 0.135, 43.725]], "species": ["Ga", "Ga", "Ga", "Ga", "Ga", "Ga", "Ga", "Ga", "Ga", "Ga", "Ga", "Ga", "Pd", "Pd", "Pd", "Pd", "Ga", "Ga", "Ga", "Ga", "Ga", "Ga", "Ga", "Ga", "Pd", "Al", "Al", "Al", "As", "Al", "As", "As", "As", "As", "As", "As", "Al", "Al", "As", "Al", "Al", "Al", "Al", "Al", "Al", "As", "As", "As", "As", "Al", "As", "Al", "As", "Al", "As", "Al", "As", "Al", "As", "Al", "As", "Al", "As", "Al", "As", "Al", "As", "Al", "As", "Al", "As", "Al", "As", "Al", "As", "Al", "As", "Al", "As", "Al", "As", "Al", "As", "Al", "As", "Al", "As", "Al", "As", "Al", "As", "Al", "As", "Al", "As", "Al", "As", "Al", "As", "Al", "As", "Al", "As", "Al", "As", "As", "As", "As", "As", "Al", "Al", "Al", "Al", "Al", "Al", "Al", "Al", "As", "As", "As", "As", "As", "As", "As", "Al", "As", "Al", "Al", "Al", "Ga", "Ga", "Ga", "Ga", "Ga", "Ga", "Pd", "Pd", "Pd", "Ga", "Ga", "Ga", "Pd", "Ga", "Ga", "Ga", "Pd", "Ga", "Ga", "Ga", "Ga", "Ga", "Ga", "Ga", "Ga", "Ga", "Ga", "Ga", "Ga", "Pd", "Pd", "Ga", "Ga", "Ga", "Ga", "Pd", "Pd", "Ga", "Ga", "Ga", "Ga", "Ga", "Ga", "Ga", "Ga", "Ga", "Ga", "Ga", "Ga", "Ga", "Ga", "Ga", "Ga", "Pd", "Pd", "Ga", "Ga", "Ga", "Ga", "Pd", "Pd", "Ga", "Ga", "Ga", "Ga"], "cartesian_positions_angstrom": [[0.221, 5.802, -17.344], [-5.768, 8.629, -17.393], [-3.126, 9.334, -17.371], [-5.173, 6.076, -17.415], [-2.568, 6.774, -17.291], [-1.24, 0.826, -17.281], [0.723, 3.239, -17.245], [-8.7, 9.625, -17.292], [-7.773, 6.691, -16.171], [-4.426, 3.068, -15.884], [-10.564, 5.827, -15.681], [-1.887, 3.954, -15.77], [-6.136, 4.925, -15.328], [-0.273, 2.004, -15.207], [-1.069, 6.327, -15.191], [-7.218, 9.036, -15.267], [-4.656, 9.688, -14.998], [-9.76, 8.382, -14.83], [-2.816, 7.971, -14.404], [-3.726, 5.396, -14.331], [-2.708, 1.496, -14.349], [0.497, 4.588, -14.222], [-5.758, 7.159, -14.097], [3.284, 5.255, -14.188], [-8.598, 6.344, -13.826], [-6.002, 8.655, -12.02], [-2.051, 2.708, -12.079], [-2.064, 8.777, -12.063], [-3.928, 4.302, -12.073], [-9.788, 8.154, -12.046], [-8.106, 4.559, -12.029], [0.118, 3.868, -11.932], [-8.087, 9.96, -11.973], [-1.969, 7.139, -10.164], [-5.997, 7.15, -10.041], [-2.051, 1.35, -10.036], [-3.983, 5.738, -10.07], [-0.012, 5.585, -10.119], [-10.027, 7.03, -9.897], [-7.998, 5.719, -9.905], [-8.046, 11.346, -9.973], [-1.96, 8.484, -8.066], [-2.034, 2.823, -8.047], [-6.0, 8.527, -8.016], [-10.062, 8.545, -7.998], [-4.005, 4.288, -8.062], [-0.041, 4.264, -8.039], [-7.976, 4.22, -7.987], [-8.028, 9.914, -7.995], [-8.028, 5.676, -6.021], [-6.021, 7.095, -6.021], [-4.014, 5.676, -6.021], [-2.007, 7.095, -6.021], [-12.041, 5.676, -6.021], [-10.034, 7.095, -6.021], [0.0, 5.676, -6.021], [-2.007, 1.419, -6.021], [-6.021, 8.514, -4.014], [-8.028, 4.257, -4.014], [-6.021, 2.838, -4.014], [-4.014, 4.257, -4.014], [-10.034, 8.514, -4.014], [-8.028, 9.934, -4.014], [-2.007, 2.838, -4.014], [0.0, 4.257, -4.014], [-8.028, 5.676, -2.007], [-6.021, 7.095, -2.007], [-4.014, 5.676, -2.007], [-2.007, 7.095, -2.007], [0.0, 0.0, -2.007], [-10.034, 7.095, -2.007], [0.0, 5.676, -2.007], [-2.007, 1.419, -2.007], [-6.021, 8.514, 0.0], [-8.028, 4.257, 0.0], [-6.021, 2.838, 0.0], [-4.014, 4.257, 0.0], [-10.034, 8.514, 0.0], [-8.028, 9.934, 0.0], [-2.007, 2.838, 0.0], [0.0, 4.257, 0.0], [-8.028, 5.676, 2.007], [-6.021, 7.095, 2.007], [-4.014, 5.676, 2.007], [-2.007, 7.095, 2.007], [-12.041, 5.676, 2.007], [-10.034, 7.095, 2.007], [0.0, 5.676, 2.007], [-2.007, 1.419, 2.007], [-6.021, 8.514, 4.014], [-8.028, 4.257, 4.014], [-6.021, 2.838, 4.014], [-4.014, 4.257, 4.014], [2.007, 2.838, 4.014], [-8.028, 9.934, 4.014], [-2.007, 2.838, 4.014], [0.0, 4.257, 4.014], [-8.028, 5.676, 6.021], [-6.021, 7.095, 6.021], [-4.014, 5.676, 6.021], [-2.007, 7.095, 6.021], [-12.041, 5.676, 6.021], [-10.034, 7.095, 6.021], [0.0, 5.676, 6.021], [-2.007, 1.419, 6.021], [-8.024, 9.925, 7.987], [-3.993, 4.243, 7.988], [-8.015, 4.24, 7.994], [-0.005, 4.252, 8.035], [-10.039, 8.522, 8.034], [-6.015, 8.512, 8.033], [-1.985, 8.514, 8.016], [-2.003, 2.813, 8.068], [-8.036, 11.401, 9.927], [-8.025, 5.712, 9.936], [-3.978, 5.714, 9.927], [0.018, 5.631, 10.067], [-10.035, 7.105, 10.047], [-5.996, 7.093, 10.041], [-1.964, 7.096, 10.019], [-2.023, 1.419, 10.126], [-7.949, 9.838, 11.764], [-8.076, 4.25, 11.89], [-3.915, 4.253, 11.87], [-1.971, 8.626, 11.943], [0.009, 4.175, 12.072], [-9.952, 8.456, 12.129], [-6.005, 8.356, 12.19], [-1.964, 2.668, 12.311], [-7.75, 5.867, 13.682], [-4.234, 5.757, 13.791], [3.525, 5.098, 13.881], [0.023, 5.604, 14.117], [0.644, 1.847, 14.414], [-1.747, 7.589, 14.22], [-5.991, 7.358, 14.452], [-8.997, 7.972, 14.53], [-1.822, 1.38, 14.578], [-4.039, 8.901, 14.893], [-3.503, 3.19, 14.836], [-6.952, 9.479, 15.369], [-2.306, 5.467, 15.441], [1.8, 4.282, 15.72], [-0.823, 3.476, 15.956], [-9.751, 5.934, 16.11], [-7.094, 5.231, 16.161], [-4.734, 6.333, 16.449], [-5.55, 3.18, 16.634], [-7.812, 7.598, 16.966], [1.73, 6.691, 17.159], [-0.86, 6.363, 17.394], [-3.194, 4.204, 17.498], [-4.422, 9.621, 17.798], [-7.054, 10.024, 18.052], [2.143, 4.026, 18.302], [-3.173, 7.198, 18.331], [-0.559, 3.138, 18.477], [-6.504, 5.929, 18.679], [-2.06, 5.15, 19.659], [-8.19, 8.01, 19.559], [0.482, 5.628, 19.681], [-5.51, 8.189, 19.749], [-4.592, 4.447, 19.816], [-10.538, 6.97, 18.877], [2.944, 6.463, 19.511], [-3.079, 9.38, 19.958], [-2.685, 2.614, 20.419], [-8.751, 5.638, 20.602], [-1.312, 7.541, 20.63], [-7.29, 10.457, 20.69], [2.17, 5.202, 21.822], [-3.958, 8.08, 22.004], [-0.73, 4.403, 21.852], [-6.849, 7.448, 21.959], [-3.407, 5.63, 21.891], [-9.493, 8.354, 21.813], [-6.26, 4.966, 22.056], [-0.14, 1.895, 21.718], [-2.714, 2.556, 23.079], [-8.797, 5.435, 23.269], [-1.39, 7.43, 23.265], [-7.474, 10.272, 23.313], [-3.09, 9.302, 24.203], [2.928, 6.468, 24.097], [-4.584, 4.338, 24.042], [-10.658, 7.272, 24.104], [-5.608, 8.489, 24.203], [0.487, 5.577, 24.063], [-2.065, 4.993, 24.077], [-8.158, 7.88, 24.249], [-3.697, 6.821, 25.073], [2.287, 4.055, 25.337], [-6.513, 6.013, 25.384], [-0.486, 3.162, 25.223]]}}], "notes_on_the_results": {"notes": ["the search could add or remove atoms at the chemical potentials given, as if from a reservoir, and the interface energy includes what that gained; had the two crystals been their only source, with pure elements left over, the same cells would give 0.92 J/m², or less if those elements reacted in turn"]}, "run_times": ["structure search with the learned potential PET-MAD, 2 runs (194 to 223 atoms): 728 to 989 s each on 16 vCPUs (Intel Xeon).", "r²SCAN relaxation in our DFT code (223 atoms): 1,237 s on 60 vCPUs (Intel Xeon).", "r²SCAN single point in our DFT code (223 atoms): 384 s on 60 vCPUs (AMD EPYC).", "r²SCAN relaxation in our DFT code (194 atoms): 322 s on 16 vCPUs (AMD EPYC).", "r²SCAN single point in our DFT code (194 atoms): 114 s on 60 vCPUs (Intel Xeon)."]}